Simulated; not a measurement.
{"material": "amorphous Hf₀.₈Nb₀.₂O₂.₁ on 4H-SiC", "family": "amorphous insulators on GaN and silicon carbide", "design": {"channel": "4H-SiC", "host": "Hf", "guest": "Nb", "share": 0.2, "nitrogen": 0}, "what": "one cell of amorphous Hf₀.₈Nb₀.₂O₂.₁", "formula": "Hf24Nb6O63", "method": "Quenched from the melt with the learned potential PET-MAD, which also gave the vibrations, and relaxed with its cell in r²SCAN (our DFT code). The gap with vibrations is from one snapshot, so its difference from the gap at rest is noisy. A gap is at Γ. It passes over one filled level for every 20 anions, and up to as many empty ones that are spread over fewer than ten atoms. The optical permittivity is from r²SCAN in VASP.", "check_against_measurements": {"summary": "Barriers for holes were compared with 18 photoemission values from three groups, mostly of simple oxides on GaN. A change of insulator within one group's values was 0.63 eV off, against 1.03 eV for predicting no change, but among the metal oxides alone it was hardly better than predicting no change. Barriers for electrons failed the same check (1.6 eV off, no better than no change), and oxynitrides, the interface's own dipole and the other properties are unchecked.", "properties": {"barrier for holes": {"bar": "missed, with an error in a change of 0.63 eV, where 0.5 was allowed and predicting no change gives 1.03", "least_change_taken_as_resolved": "0.65 eV"}}, "failed": {"barrier for electrons": "an error in a change of 1.63 eV, against a bar of 0.50 and 1.60 for predicting no change"}}, "known_limit": "Against 12 measured cases on GaN and SiC, ten of this method's conduction edges were within about 0.8 eV, as often high as low. MgO's was about 3 eV too low, and that of an oxide of Al and Ti 1.5 eV too high. So a change in the barrier for electrons between insulators was no better than predicting none.", "caveats": ["By our own rule, a cell is partly crystallised if its cations' strongest Bragg peak is over half a perfect crystal's. Glassy ones have 0.15 to 0.4 of it, and some lie between.", "The hybrid's gaps of these glasses can miss those of real films by about 2 eV either way. Silica's is 9.9 eV against a measured 8.9 (Afanas'ev and Stesmans, 2000), and MgO's barriers on GaN are 2.3 eV for holes and 0.1 for electrons, against a measured 1.2 and 2.8 (Supardan and colleagues, 2019)."], "quench_ps": 13.8, "partly_crystallised": false, "density_g_cm3": 7.772, "optical_permittivity_zz": 4.202, "gap_ev": {"r2scan": 4.047, "hse06": 5.068, "dielectric_dependent_pbe0": 5.727, "dielectric_dependent_pbe0_with_vibrations": 5.298}, "cations": {"Hf": {"anions_around": 6.208, "median_bond_angstrom": 2.103}, "Nb": {"anions_around": 6.167, "median_bond_angstrom": 1.99}}, "largest_force_left_ev_angstrom": 0.037, "structure_from_learned_potential": {"lattice_angstrom": [[10.896, 0.0, 0.0], [0.0, 10.896, 0.0], [0.0, 0.0, 10.896]], "sites_fractional": [["O", 0.3464, 0.9872, 0.8844], ["O", 0.9022, 0.8391, 0.2236], ["O", 0.7463, 0.4092, 0.1217], ["Hf", 0.8073, 0.6954, 0.1876], ["O", 0.0901, 0.9845, 0.6416], ["Hf", 0.2266, 0.4904, 0.824], ["Hf", 0.9585, 0.4403, 0.6973], ["Hf", 0.0237, 0.9376, 0.128], ["O", 0.5312, 0.5894, 0.5896], ["O", 0.8042, 0.0571, 0.804], ["O", 0.2498, 0.434, 0.2236], ["O", 0.8441, 0.3045, 0.7746], ["O", 0.465, 0.5515, 0.3253], ["Hf", 0.5346, 0.4948, 0.743], ["Hf", 0.5633, 0.9234, 0.5301], ["O", 0.4845, 0.1811, 0.8653], ["O", 0.9335, 0.5974, 0.0951], ["O", 0.2055, 0.7756, 0.5142], ["O", 0.0772, 0.0381, 0.9617], ["Hf", 0.7173, 0.1779, 0.675], ["Hf", 0.3727, 0.6804, 0.5814], ["O", 0.8926, 0.5239, 0.8542], ["O", 0.1434, 0.5635, 0.98], ["O", 0.1576, 0.9396, 0.2512], ["O", 0.7738, 0.7636, 0.9932], ["O", 0.6696, 0.3867, 0.3584], ["O", 0.4452, 0.2983, 0.5138], ["Nb", 0.7883, 0.6848, 0.5168], ["O", 0.7336, 0.71, 0.6758], ["O", 0.2447, 0.35, 0.9667], ["Hf", 0.7738, 0.4074, 0.9351], ["O", 0.1974, 0.3004, 0.4504], ["O", 0.3797, 0.1437, 0.0986], ["O", 0.1483, 0.6717, 0.269], ["O", 0.6422, 0.8247, 0.1997], ["Hf", 0.8466, 0.4042, 0.4104], ["O", 0.157, 0.2119, 0.188], ["O", 0.0604, 0.116, 0.4304], ["O", 0.9439, 0.8098, 0.7909], ["O", 0.5318, 0.0379, 0.3977], ["Nb", 0.5385, 0.1648, 0.0204], ["O", 0.7311, 0.9525, 0.6026], ["O", 0.2824, 0.537, 0.5239], ["O", 0.6253, 0.6101, 0.1746], ["Nb", 0.523, 0.7181, 0.2893], ["Hf", 0.3398, 0.4157, 0.4059], ["Nb", 0.0761, 0.251, 0.3291], ["O", 0.6304, 0.1985, 0.2045], ["O", 0.8923, 0.2421, 0.3049], ["O", 0.3865, 0.7742, 0.2114], ["Hf", 0.8045, 0.2223, 0.1464], ["Hf", 0.9303, 0.1479, 0.9089], ["O", 0.9329, 0.766, 0.5275], ["Hf", 0.0787, 0.8038, 0.6463], ["Hf", 0.5783, 0.4324, 0.2037], ["Hf", 0.9956, 0.6733, 0.9173], ["O", 0.3804, 0.3958, 0.7635], ["O", 0.0482, 0.1643, 0.7719], ["Hf", 0.7701, 0.8732, 0.7619], ["O", 0.5512, 0.0963, 0.6376], ["Hf", 0.2432, 0.8079, 0.3313], ["Hf", 0.5734, 0.2139, 0.3942], ["O", 0.8184, 0.5934, 0.3502], ["Nb", 0.6155, 0.832, 0.0204], ["Hf", 0.0962, 0.5388, 0.1703], ["Hf", 0.1831, 0.0179, 0.8118], ["Hf", 0.1047, 0.1888, 0.5979], ["O", 0.6542, 0.7716, 0.4328], ["O", 0.2099, 0.8306, 0.7819], ["O", 0.8817, 0.067, 0.0842], ["O", 0.3634, 0.6303, 0.7722], ["Hf", 0.3997, 0.8263, 0.8335], ["O", 0.9265, 0.2997, 0.0141], ["O", 0.7332, 0.2204, 0.5024], ["Nb", 0.312, 0.302, 0.1111], ["O", 0.0828, 0.6101, 0.7444], ["O", 0.2692, 0.1425, 0.6802], ["O", 0.0638, 0.8005, 0.0247], ["O", 0.8387, 0.5143, 0.5686], ["Hf", 0.4301, 0.2273, 0.6919], ["O", 0.6359, 0.5154, 0.8882], ["O", 0.4803, 0.3558, 0.0588], ["O", 0.7035, 0.2287, 0.97], ["O", 0.4716, 0.7496, 0.9885], ["O", 0.4421, 0.3106, 0.2841], ["O", 0.0123, 0.4315, 0.3047], ["O", 0.6067, 0.3269, 0.7061], ["O", 0.4254, 0.7904, 0.4317], ["O", 0.603, 0.8688, 0.8392], ["O", 0.1297, 0.3776, 0.7168], ["O", 0.4439, 0.8489, 0.6555], ["O", 0.5942, 0.0031, 0.0378], ["O", 0.9676, 0.3199, 0.5431]]}, "structure_after_r2scan": {"lattice_angstrom": [[10.83, -0.356, 0.103], [-0.356, 10.559, 0.577], [0.103, 0.577, 10.972]], "sites_fractional": [["O", 0.3374, 0.9886, 0.8222], ["O", 0.9415, 0.8529, 0.2048], ["O", 0.7441, 0.4317, 0.1112], ["Hf", 0.8277, 0.7194, 0.1713], ["O", 0.1205, 0.9691, 0.6198], ["Hf", 0.2212, 0.4615, 0.8324], ["Hf", 0.9612, 0.4499, 0.6921], ["Hf", 0.0587, 0.9853, 0.1157], ["O", 0.5393, 0.5828, 0.5831], ["O", 0.7893, 0.063, 0.8514], ["O", 0.2319, 0.4031, 0.2356], ["O", 0.8321, 0.3166, 0.7833], ["O", 0.4769, 0.5472, 0.3224], ["Hf", 0.5224, 0.4748, 0.7417], ["Hf", 0.601, 0.9212, 0.5675], ["O", 0.4599, 0.1767, 0.9042], ["O", 0.9629, 0.6296, 0.0828], ["O", 0.2156, 0.7654, 0.4908], ["O", 0.1068, 0.1023, 0.9502], ["Hf", 0.7156, 0.1749, 0.6973], ["Hf", 0.3728, 0.6646, 0.5723], ["O", 0.9025, 0.5541, 0.8414], ["O", 0.1604, 0.5715, 0.9684], ["O", 0.1931, 0.9445, 0.2314], ["O", 0.7689, 0.785, 0.9852], ["O", 0.6687, 0.389, 0.3444], ["O", 0.4399, 0.2751, 0.525], ["Nb", 0.7765, 0.684, 0.5255], ["O", 0.7238, 0.7575, 0.6632], ["O", 0.2415, 0.3452, 0.9901], ["Hf", 0.7726, 0.43, 0.9277], ["O", 0.1886, 0.2783, 0.4469], ["O", 0.3746, 0.1261, 0.1375], ["O", 0.1938, 0.6671, 0.2364], ["O", 0.6789, 0.8308, 0.2003], ["Hf", 0.8373, 0.4056, 0.4162], ["O", 0.126, 0.1852, 0.1875], ["O", 0.0219, 0.1101, 0.424], ["O", 0.9535, 0.8168, 0.772], ["O", 0.562, 0.0297, 0.4239], ["Nb", 0.5371, 0.1492, 0.0481], ["O", 0.7569, 0.9971, 0.6373], ["O", 0.2838, 0.5112, 0.5272], ["O", 0.6101, 0.6342, 0.1382], ["Nb", 0.556, 0.7238, 0.3015], ["Hf", 0.3426, 0.3959, 0.4163], ["Nb", 0.0646, 0.2554, 0.321], ["O", 0.6263, 0.1919, 0.2123], ["O", 0.8773, 0.2533, 0.3059], ["O", 0.4426, 0.8048, 0.1984], ["Hf", 0.8042, 0.2311, 0.1444], ["Hf", 0.9468, 0.1838, 0.9026], ["O", 0.9356, 0.7536, 0.521], ["Hf", 0.0877, 0.7854, 0.6193], ["Hf", 0.5757, 0.4445, 0.1929], ["Hf", 0.0312, 0.6945, 0.9052], ["O", 0.3602, 0.3683, 0.7661], ["O", 0.9954, 0.104, 0.7456], ["Hf", 0.7824, 0.8829, 0.8018], ["O", 0.5482, 0.078, 0.665], ["Hf", 0.278, 0.8073, 0.3069], ["Hf", 0.5736, 0.2151, 0.4093], ["O", 0.7961, 0.6143, 0.3447], ["Nb", 0.585, 0.8039, 0.0288], ["Hf", 0.11, 0.5381, 0.1576], ["Hf", 0.1496, 0.9899, 0.8124], ["Hf", 0.0825, 0.1619, 0.5875], ["O", 0.6639, 0.7917, 0.4367], ["O", 0.1911, 0.7935, 0.7908], ["O", 0.8991, 0.0907, 0.0822], ["O", 0.3642, 0.6114, 0.7653], ["Hf", 0.3875, 0.8084, 0.8211], ["O", 0.9231, 0.3307, 0.0116], ["O", 0.7305, 0.2459, 0.5185], ["Nb", 0.3157, 0.2874, 0.1309], ["O", 0.1009, 0.5912, 0.705], ["O", 0.2322, 0.1625, 0.6925], ["O", 0.0781, 0.8648, 0.9791], ["O", 0.8144, 0.5085, 0.5729], ["Hf", 0.4122, 0.1827, 0.7273], ["O", 0.63, 0.5239, 0.8696], ["O", 0.4731, 0.3627, 0.0637], ["O", 0.6906, 0.2401, 0.9841], ["O", 0.4299, 0.7319, 0.9868], ["O", 0.4398, 0.3045, 0.2895], ["O", 0.0057, 0.4452, 0.3012], ["O", 0.588, 0.3074, 0.7221], ["O", 0.4348, 0.773, 0.4178], ["O", 0.5907, 0.85, 0.8467], ["O", 0.0762, 0.3455, 0.7954], ["O", 0.4449, 0.8313, 0.6452], ["O", 0.5725, 0.981, 0.0422], ["O", 0.9732, 0.3332, 0.5512]]}, "run_times": ["r²SCAN and HSE06 on the channel's crystal in our DFT code (8 atoms): 8 s on 16 vCPUs (Intel Xeon).", "melt, quench and vibrations of the glass with PET-MAD, 6 runs (93 atoms): 2,270 to 2,633 s each on 4 vCPUs (AMD EPYC).", "r²SCAN relaxation of the glass in our DFT code, 6 runs (93 atoms): 191 to 855 s each on 16 vCPUs (AMD EPYC, Intel Xeon).", "levels of the glass in our DFT code, once with HSE06 and twice with dielectric-dependent PBE0, 6 runs (93 atoms): 351 to 581 s each on 16 vCPUs (AMD EPYC).", "melt and quench of the insulator on the channel with PET-MAD, 10 runs (273 atoms): 1,448 to 2,198 s each on 16 vCPUs (AMD EPYC).", "r²SCAN relaxation of the stack in our DFT code, 10 runs (369 atoms): 221 to 509 s each on 16 vCPUs (AMD EPYC, Intel Xeon)."]}